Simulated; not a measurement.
{"formula": "MoO2(HPO4)·H2O", "space_group": "P2_1/m", "property": "spin–orbit splittings at the band edges", "method": {"name": "r²SCAN with spin–orbit coupling", "program": "dft", "known_error": "In our tests on 11 semiconductors with no atom heavier than tellurium, r²SCAN's split-off energies were typically 5% under the measured ones (in Carrier and Wei, arXiv:cond-mat/0403409), while its gaps are usually too narrow, and its spin splittings have had only one test against measurement (Sakano et al., arXiv:1205.3005)."}, "notes": ["The bands, and so the gap, were made self-consistent with spin–orbit coupling, with no atom moved.", "The crystal has an inversion, which with time reversal keeps every level twofold, so no band's spins are split.", "Coordinates of k are in the reciprocal axes of the conventional cell.", "The remaining notes are on the crystal's structure and ground state.", "In a wide-gap oxide of Ti, V, Nb, Ta, Mo or W, the gap in r²SCAN+rVV10 is typically 0 to 15% below the measured edge of absorption, by our tests."], "values": {"r²SCAN_gap_without_the_coupling_eV": 3.5, "r²SCAN_gap_with_the_coupling_eV": 3.49, "valence_top_at": "near k = (0.17, 0, −0.42)", "conduction_bottom_at": "near k = (0.5, 0.38, −0.5)", "valence_spin_splitting_meV": 0, "valence_spin_splitting_coefficient_α_eV_Å": 0, "conduction_spin_splitting_meV": 0, "conduction_spin_splitting_coefficient_α_eV_Å": 0}, "structure": {"cell": {"a": 6.652, "b": 6.317, "c": 6.994, "beta": 110.7}, "sites": [["Mo", "2e", 0.2228, 0.25, 0.3351], ["H", "2e", 0.5008, 0.25, 0.8021], ["H", "2e", 0.7542, 0.25, 0.2047], ["H", "2e", 0.8429, 0.25, 0.4445], ["P", "2e", 0.8394, 0.25, 0.8342], ["O", "2e", 0.0421, 0.25, 0.0184], ["O", "2e", 0.2896, 0.25, 0.5952], ["O", "2e", 0.4603, 0.25, 0.2989], ["O", "2e", 0.6458, 0.25, 0.9125], ["O", "2e", 0.8841, 0.25, 0.325], ["O", "4f", 0.1765, 0.5602, 0.3073]], "relaxed_in": "r²SCAN+rVV10", "starting_structure": "a measured one, of the deuterated compound, from the Crystallography Open Database"}, "ground_state": {"method": "r²SCAN+rVV10", "program": "dft", "energy_above_hull_meV_per_atom": 0, "magnetic_order": "none"}, "notes_on_the_results": {"notes": ["Without the coupling, neither edge is a threefold level that lies clear of the other bands, so no split-off energy is given."]}, "run_times": {"this_property": ["r²SCAN single point (24 atoms, 36 k-points): 11 s on 4 vCPUs (AMD EPYC).", "r²SCAN single point (24 atoms, 150 k-points): 8 s on 16 vCPUs (AMD EPYC).", "r²SCAN single point with band energies, 2 runs (24 atoms, 36 k-points): 5 s (bands at 46 k-points) and 9 s (bands at 87 k-points) on 16 vCPUs (AMD EPYC).", "r²SCAN single point with band energies (24 atoms, 36 k-points, bands at 15 k-points): 15 s on 4 vCPUs (AMD EPYC).", "r²SCAN+SOC single point with band energies (24 atoms, 36 k-points, with a search for the band edges over many further k-points): 12 s on 16 vCPUs (AMD EPYC).", "Together these used 11 vCPU-minutes."]}}